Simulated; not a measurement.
{"formula": "RbTlI2", "space_group": "P4/mmm", "property": "refractive index and optical absorption", "method": {"name": "r²SCAN+rVV10 by independent particles, moved to HSE06's gap, without excitons, local fields, phonons or spin–orbit coupling", "program": "dft", "known_error": "In our tests on 54 crystals with direct gaps over 1.2 eV, it missed the refractive index measured below the gap by 3% on average, while Abbe numbers were about a quarter too high, and absorption near the edge was often only half the measured."}, "notes": ["If p, d or f levels of Tl and I form a band edge, spin–orbit coupling mixes them, which can shrink the spread between polarisations.", "The onsets share the error of HSE06's gap. In our tests on ten halides of Tl or Pb, HSE06 without spin–orbit coupling missed the measured gap by 0.3 eV on average, either way.", "In our tests on five halides of Tl or Pb, HSE06's gap with the coupling was 0.4 to 1.0 eV narrower than the measured one.", "The remaining notes are on the crystal's structure and ground state.", "Without spin–orbit coupling, the gap in r²SCAN+rVV10 of a halide of Tl or Pb is typically about 10% too narrow.", "With spin–orbit coupling a gap in r²SCAN+rVV10 is usually too narrow, so it needn't be nearer the real one than the gap without."], "caution": "Some of these results are doubtful; see the notes after them.", "structure": {"cell": {"a": 6.024, "c": 4.278}, "sites": [["Rb", "1a", 0, 0, 0], ["Tl", "1c", 0.5, 0.5, 0], ["I", "2e", 0, 0.5, 0.5]], "relaxed_in": "r²SCAN+rVV10", "starting_structure": "a calculated one from the Alexandria database"}, "values": {"refractive_index_at_long_wavelengths": 2.19, "electronic_permittivity": 4.81, "refractive_index_at_589_nm": 2.33, "refractive_index_at_589_nm_by_polarisation": {"across c": 2.34, "along c": 2.32}, "birefringence_at_long_wavelengths": 0.006, "birefringence_at_589_nm": 0.015, "abbe_number": 11, "onset_of_direct_absorption_at_1_per_μm_eV": 3.08, "onset_above_band_gap_eV": 0.47, "onset_of_direct_absorption_at_10_per_μm_eV": 3.86, "direct_absorption_at_589_nm_per_μm": 0, "efficiency_of_an_ideal_solar_cell_0.5_μm_thick_by_direct_absorption_percent": 3.0}, "ground_state": {"method": "r²SCAN+rVV10", "program": "dft", "energy_above_hull_meV_per_atom": 9, "magnetic_order": "none"}, "notes_on_the_results": {"notes": ["Every transition is moved up by 0.42 eV, which makes the least direct gap 3.03 eV, as in HSE06. The band gap in HSE06 is 2.61 eV, and without phonons nothing is absorbed between the two.", "The transition across r²SCAN+rVV10's least direct gap, at Z, is allowed: its Kane energy 2|p|²/m is 4.17 eV, as a mean over polarisations (6.3 across c and 0.00 along c). That is summed over the 2 transitions within about 0.03 eV of the lowest.", "Some polarisation reaches 1 per μm at 3.06 eV, and at 3.53 eV all of them do, a spread of 0.48 eV. By axis, it is first reached at 3.06 eV across c and 3.53 eV along c.", "Up to 10 eV, the mean ε₂, smoothed by 0.1 eV, has peaks of 10 at 4.5 eV and 5.1 at 8.3 eV.", "Sunlight (AM1.5G) offers 5.0 mA/cm² above the band gap of 2.61 eV, of which a film 500 nm thick on a mirror, with no reflection at its front, absorbs 1.4 by direct transitions. With only the radiative loss of a perfect absorber with that gap, a film's efficiency would be 3.0%. With so indirect a gap a real film also absorbs with a phonon's help, as silicon does, and could be far more efficient.", "Spin–orbit coupling, which is left out, narrows the least direct gap by 0.70 eV, and may move the onsets by as much. The Abbe number would be lower, with the edge so near to blue light. A solar cell's efficiency could be far from this one."]}, "run_times": {"this_property": ["HSE06 single point with band energies (4 atoms, 54 k-points, bands at 5 k-points): 6 s on 16 vCPUs (Intel Xeon).", "r²SCAN+rVV10 single point with independent-particle optics (4 atoms, 175 k-points, 55 bands, k·p interpolation between the k-points): 30 s on 4 vCPUs (Intel Xeon).", "r²SCAN+rVV10 single point with independent-particle optics (4 atoms, 175 k-points, 1 k-point for the optics, 11 empty bands): 11 s on 4 vCPUs (Intel Xeon).", "Together these used 4.3 vCPU-minutes."]}}